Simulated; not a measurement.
{"formula": "Co2Al5", "space_group": "P6_3/mmc", "property": "relaxed structure and ground state", "method": {"name": "HSEsol", "program": "dft", "in_general": "The crystal is relaxed with density functional theory in a plane-wave PAW code, using HSEsol, a hybrid of PBEsol with a quarter of exact exchange at short range, with spin. DFT starts from a learned potential's guess (PET-MAD or PET-OMat) where that lies near the starting structure, and from the starting structure too where the guess goes far. A few collinear magnetic orders are tried wherever a moment survives, and the relaxation keeps the starting symmetry unless such an order lowers it. All this is at 0 K, for perfectly ordered crystals, without zero-point energy, spin–orbit coupling, a Hubbard U or long-range dispersion forces. Here r²SCAN relaxes each crystal first and searches its magnetic orders. HSEsol then relaxes it again on a coarser k-mesh, and its energy is corrected to the usual mesh by the change that r²SCAN shows between the two. In HSE06, where we tested it, that leaves an error of about 2 meV per atom in an insulator, and up to 20 in a metal. Where both functionals give a crystal no moments and a gap of over 0.15 eV, and r²SCAN shows that the coarser mesh displaces its structure, that is corrected in the same way.", "caveats": ["The hcp Co that was compared keeps the crystal's symmetry. In our tests in HSE06, a state of its d orbitals with lower symmetry lay up to 0.11 eV per atom below that, though still above fcc Co.", "HSEsol keeps HSE06's screening length, which HSE06's authors chose partly by its agreement with 13 solids' measured band gaps."]}, "notes": ["HSEsol began from r²SCAN's result, and ran on a coarser k-mesh. Its energy is corrected to the usual mesh by the change that r²SCAN shows between the two, which in a metal leaves it uncertain by 5 to 20 meV per atom.", "The hcp Co that was compared keeps the crystal's symmetry. In our tests in HSE06, a state of its d orbitals with lower symmetry lay up to 0.11 eV per atom below that, though still above fcc Co."], "values": {"volume_Å3_per_atom": 13.14, "density_g_per_cm3": 4.56, "formation_energy_eV_per_atom": -0.348, "band_gap_eV": 0.0, "magnetic_order": "none"}, "structure": {"cell": {"a": 7.542, "c": 7.472}, "sites": [["Co", "2c", "1/3", "2/3", 0.25], ["Co", "6h", 0.8727, 0.7454, 0.25], ["Al", "2a", 0, 0, 0], ["Al", "6h", 0.5333, 0.0666, 0.25], ["Al", "12k", 0.1944, 0.3888, 0.061]], "relaxed_in": "HSEsol", "starting_structure": "a measured one from the Crystallography Open Database", "before_relaxation": {"space_group": "P6_3/mmc", "cell": {"a": 7.656, "c": 7.539}, "sites": [["Co", "2c", "1/3", "2/3", 0.25], ["Co", "6h", 0.872, 0.744, 0.25], ["Al", "2a", 0, 0, 0], ["Al", "6h", 0.533, 0.066, 0.25], ["Al", "12k", 0.196, 0.392, 0.061]]}}, "measured": ["Measured at an unlisted temperature: a = 7.656 Å and c = 7.539 Å (Bradley and Cheng, Zeitschrift für Kristallographie, 1938; COD 1010445). Cells that old were often given in kX units, and so may be 0.2% too short. The relaxed volume is 3.8% smaller. In the measured cell, the relaxed fractional coordinates put every atom within 0.03 Å of its measured place."], "notes_on_the_results": {"notes": ["Relaxed Co₂Al₅: space group P6_3/mmc, 28 atoms in the primitive cell, 13.14 Å³ per atom, 4.56 g/cm³", "Neighbours: Co1 has 9 Al (6 at 2.30 and 3 at 2.61 Å). Co2 has 10 Al at 2.36 to 2.64 Å and 2 Co at 2.88 Å [icosahedron]. Al1 has 6 Co at 2.50 Å and 6 Al at 2.58 Å [icosahedron]. Al2 has 3 Co (2 at 2.36 and 1 at 2.61 Å) and 10 Al (4 at 2.72, 4 at 2.93 and 2 at 3.02 Å). Al3 has 4 Co (1 at 2.30, 1 at 2.48 and 2 at 2.64 Å) and 8 Al at 2.58 to 2.93 Å.", "Formation energy: −0.348 eV per atom, from ferromagnetic fcc Co (space group Fm-3m; HSEsol puts this form 172 meV per atom lower than hcp Co) and fcc Al (space group Fm-3m).", "Magnetism: no moments. No lower state with moments came from a search in r²SCAN, or from a start with high spins in HSEsol.", "r²SCAN had relaxed the crystal to 13.48 Å³ per atom.", "Band gap (HSEsol): none, so it is a metal."]}, "run_times": {"this_calculation": ["The learned potential PET-OMat, first guess at the structure, which DFT may not use (28 atoms): 12 s on 4 vCPUs (AMD EPYC).", "r²SCAN single point, 9 runs (28 atoms): from 11 s (3×3×3 k-mesh, spin-polarised) to 77 s (5×5×5 k-mesh, spin-polarised, light settings) on 4 vCPUs, summing to 4.0 min.", "r²SCAN single point, 4 runs: from 7 s (28 atoms, 5×5×5 k-mesh, spin-polarised, light settings) to 40 s (56 atoms, 90 k-points, spin-polarised, light settings) on 16 vCPUs (AMD EPYC), summing to 92 s.", "r²SCAN relaxation (28 atoms, 5×5×5 k-mesh, 7 steps): 20 s on 4 vCPUs (AMD EPYC 9R45).", "HSEsol single point (28 atoms, 4×4×4 k-mesh): 4.2 min on 16 vCPUs (Intel Xeon).", "HSEsol single point, 2 runs (28 atoms, 4×4×4 k-mesh, spin-polarised): 3.9 to 4.0 min each on 32 vCPUs.", "HSEsol relaxation (28 atoms, 4×4×4 k-mesh, 5 steps): 7.3 min on 16 vCPUs (AMD EPYC).", "Together these used 8.0 vCPU-hours."]}}